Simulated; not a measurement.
{"formula": "Hf3CoAl3Ge2", "space_group": "P-62m", "property": "plasma frequency and Fermi velocity", "method": {"name": "r²SCAN", "program": "The DFT code and BoltzTraP2 26.3.1", "known_error": "In our tests on 28 metals, its plasma frequencies missed the measured ones by 13% in the median and were mostly too high, most of all in the magnets Fe and FeSn, at 1.7 and 2.6 times the measured."}, "notes": ["BoltzTraP2 interpolated the bands from 126 irreducible k-points. The sums over the Fermi surface are at 300 K, without spin–orbit coupling. The plasma frequency is Drude's, unscreened. All electrons are taken to have one mean free path λ, which isn't calculated. Correlations that make electrons heavier are left out.", "These are the figures of the magnetic order that is given, and can change much with that order.", "The remaining notes are on the crystal's structure and ground state.", "r²SCAN puts the magnetic metals Cr, Fe and Co too low in energy beside many of their compounds, so one that has been made can seem unstable, most of all where that element is among its competing phases.", "r²SCAN can give a metal moments that are too large, or that the real one lacks, and can choose the wrong order."], "structure": {"cell": {"a": 6.664, "c": 3.853}, "sites": [["Hf", "3f", 0.39, 0, 0], ["Co", "1a", 0, 0, 0], ["Al", "3g", 0.7658, 0, 0.5], ["Ge", "2d", "1/3", "2/3", 0.5]], "relaxed_in": "r²SCAN", "starting_structure": "a calculated one from the Alexandria database"}, "values": {"plasma_frequency_eV": 3.13, "rms_fermi_velocity_1e5_m_per_s": 4.08, "resistivity_times_mean_free_path_1e-16_ohm_m2": 21.9, "lowest_plasma_frequency_eV": 2.86, "highest_plasma_frequency_eV": 3.25, "resistivity_times_mean_free_path_along_best_axis_1e-16_ohm_m2": 20.9, "resistivity_times_mean_free_path_along_worst_axis_1e-16_ohm_m2": 24.3, "spin_polarisation_of_current_percent": -16}, "ground_state": {"method": "r²SCAN", "program": "dft", "energy_above_hull_meV_per_atom": 25, "magnetic_order": "ferromagnetic"}, "notes_on_the_results": {"notes": ["The plasma frequency is 3.25 eV in the ab plane and 2.86 along c, with a root mean square of 3.13.", "The resistivity times λ is 20.9 × 10⁻¹⁶ Ω m² in the ab plane and 24.3 along c, with a harmonic mean of 21.9.", "The mean plasma frequency is 2.03 eV for the majority spin and 2.38 eV for the minority spin, which add in squares. In these sums the two spins have 0.18 and 0.19 states per eV and atom, with root-mean-square velocities of 3.83 and 4.30 × 10⁵ m/s. With one relaxation time, the current's spin polarisation is 16%, in favour of the minority spin."]}, "run_times": {"this_property": ["r²SCAN single point with band energies, 3 runs (9 atoms, 832 k-points, spin-polarised): from 17 s (bands at 126 k-points) to 87 s (bands at 320 k-points) on 16 vCPUs, summing to 2.3 min.", "BoltzTraP2, band interpolation and Boltzmann transport, 2 runs (9 atoms): 6 s (8 bands, 56 irreducible k-points) and 6 s (9 bands, 126 irreducible k-points) on 4 vCPUs (Intel Xeon).", "Together these used 38 vCPU-minutes."]}}